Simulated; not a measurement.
{"material": "amorphous SiO₂/largely crystalline HfO₂ with an oxide layer of 75% Gd and 25% B", "family": "dipole layers between amorphous silica and largely crystalline hafnia", "design": {"dopant": "B", "codopant": "Gd", "share": 75}, "added_cations_1e14_per_cm2": {"B": 1.81, "Gd": 5.44}, "method": "Learned potentials made this structure. NEP89 quenched the two films, and PET-MAD relaxed them, and then, with every mass set to 25 u, melted the middle of the stack at 5000 K, held it at 3200 K for 4.5 ps, cooled it to 1400 K in 9 ps and then to 100 K, and relaxed it. r²SCAN in VASP at 420 eV (PAW, Γ point, dipole correction) then relaxed it for up to 12 steps, towards 0.12 eV/Å. Atoms tagged 0 stayed where the potentials put them, and those tagged 2 moved as one body. A threshold shift is the vacuum step of a blank, which is the same stack with a layer of HfO₂, less this stack's. The learned potential is poor for open 4f shells, so it melted Y in place of Gd, and only the DFT relaxation tells the two apart. There Gd is trivalent, with its 4f electrons held in the core, so their levels are left out of the gap. Our DFT code has no PAW file of Eu, Gd or Yb with 4f in the core, so VASP calculated these cells. The undoped ones are our DFT code's.", "check_against_measurements": "This method missed its check: for six elements, differences between mean shifts were 0.32 V off, where 0.25 was allowed and predicting no change gives 0.44. That supports a large change's direction, and not its size. The other quantities are unchecked. No measured shift was compared for B. Measured with Gd alone, in other stacks: about −0.35 V from a cap of unknown dose, though +0.11 V without the gate's silicon overlayer (Caraveo-Frescas et al., Applied Physics Letters, 2012).", "limits": "There is no silicon channel, gate metal or fixed charge, and the layer was put at the interface by hand. The potentials have no explicit long-range electrostatics. PET-MAD's energies favour large dipoles more than r²SCAN's do, so it probably exaggerates differences between layers. The slab's free faces can set its gap. The melt's height is fixed by an assumed volume for each oxide, which the added thickness mostly repeats.", "note": "This is one small glass. Its step scatters from glass to glass by 0.6 to 1.2 V, depending on the layer, so only the mean of many is a prediction. A state's shares are of its weight inside VASP's PAW spheres, and another division would give other shares.", "zero_of_the_shifts": "The blank only adds HfO₂ to HfO₂, which should shift nothing, yet its vacuum step lies 0.26 ± 0.05 V from that of the stack with no layer, for an unknown cause. So the zero of these shifts is unsure by about that much, and those from the blank were mostly more negative than the measured ones.", "threshold_shift_of_all_cells_V": {"mean": -0.361, "standard_error": 0.087, "cells": 128, "mean_from_the_stack_with_no_layer": -0.096}, "r2SCAN": {"vacuum_step_hafnia_less_silica_eV": -1.234, "slab_gap_eV": 4.14, "highest_filled_state_shares": {"O": 0.95, "Si": 0.01, "Hf": 0.0, "B": 0.0, "Gd": 0.04}, "lowest_empty_state_shares": {"O": 0.15, "Si": 0.0, "Hf": 0.85, "B": 0.0, "Gd": 0.0}, "threshold_shift_V": -0.316, "largest_force_left_eV_per_angstrom": 0.057, "dopants": {"B": {"effective_coordination_number": 2.98, "oxygen_bond_angstrom": 1.379, "share_of_its_oxygens_on_Si": 0.0, "share_of_its_oxygens_on_Hf": 0.83}, "Gd": {"effective_coordination_number": 5.13, "oxygen_bond_angstrom": 2.286, "share_of_its_oxygens_on_Si": 0.54, "share_of_its_oxygens_on_Hf": 0.58}}, "Si_O_Si_bridges": 40, "oxygens_on_one_Si": 16, "O_O_bonds": 0}, "structure_from_the_learned_potentials": {"cell_angstrom": [10.5, 10.5, 29.0], "elements": "O O Si O O O O O O O Si O O O Si Si O O Si Si O O Si Si O O Si O Si Si O Si Si Si Si Si O Si Si O Si O Si O O O O O Si O O O O O O Si O O O O O O O Si O O Si O O O O O Hf O O Hf O O O O O Hf Hf Hf O Hf O O O O Hf O O O Hf O O Hf Hf O O O O O O O Hf O O O Hf Hf Hf O O O O O O O O Hf O O O Hf Hf Hf O Hf O Hf O O Hf O O O O Hf Hf Hf O O O O O O O O O O B O Gd O Gd O Gd Gd O Gd B Gd", "tags": "01011101001011010000100101111100011100000000010100001111011111011111100021121221221111222221221111221121121221112112212122112112122221121122122111111111111111111111", "positions_angstrom": [[8.918, 8.432, 8.259], [3.509, 0.178, 12.484], [9.775, 1.052, 7.025], [7.712, 9.938, 9.979], [9.896, 8.744, 10.754], [5.554, 0.343, 10.953], [4.837, 8.443, 7.857], [1.403, 6.32, 13.944], [6.283, 1.078, 8.473], [0.777, 1.049, 6.438], [7.757, 6.186, 11.63], [5.702, 6.305, 5.429], [0.685, 0.467, 10.999], [4.887, 6.652, 9.82], [7.134, 6.383, 6.301], [0.22, 9.646, 11.848], [3.78, 4.45, 5.174], [2.109, 9.531, 5.313], [1.842, 8.138, 6.155], [5.511, 2.351, 7.827], [8.5, 8.858, 15.649], [2.535, 3.349, 7.128], [4.111, 5.93, 5.824], [8.545, 3.397, 10.303], [6.579, 3.515, 7.605], [1.463, 8.776, 12.334], [0.332, 1.549, 9.889], [3.577, 5.89, 11.88], [3.539, 10.478, 16.359], [8.6, 8.588, 9.836], [4.159, 5.885, 7.448], [8.142, 3.76, 7.327], [2.794, 3.078, 8.697], [6.816, 2.366, 15.448], [2.921, 4.386, 11.361], [1.51, 4.715, 13.771], [8.94, 2.442, 6.726], [2.239, 0.499, 6.011], [9.228, 8.556, 6.669], [8.087, 7.658, 5.899], [5.133, 6.892, 8.292], [8.111, 5.044, 6.302], [3.501, 2.99, 5.863], [4.367, 2.756, 8.896], [4.866, 2.257, 6.353], [10.015, 2.773, 10.589], [2.849, 6.98, 5.506], [6.102, 6.162, 12.067], [3.508, 9.333, 8.187], [3.264, 0.193, 7.293], [6.653, 6.576, 7.843], [2.259, 8.384, 7.724], [7.815, 7.251, 10.396], [1.521, 4.327, 12.167], [4.009, 3.385, 12.031], [4.214, 9.961, 11.234], [0.204, 7.961, 6.211], [2.653, 4.336, 9.768], [7.497, 2.144, 10.464], [8.551, 6.608, 12.916], [4.501, 8.399, 11.785], [9.851, 10.122, 13.126], [8.663, 4.085, 8.838], [6.788, 0.748, 9.987], [3.504, 9.731, 9.765], [8.067, 4.623, 11.255], [4.787, 6.874, 11.378], [1.747, 1.999, 9.241], [5.738, 2.805, 14.264], [9.102, 10.183, 6.416], [2.8, 1.732, 5.081], [9.939, 0.973, 8.645], [10.355, 8.023, 23.493], [5.064, 8.184, 19.846], [9.864, 4.332, 18.246], [6.854, 2.775, 23.495], [1.506, 5.019, 20.287], [1.607, 4.069, 23.867], [3.354, 1.3, 22.106], [5.062, 5.336, 20.241], [10.353, 9.275, 21.909], [3.354, 2.774, 23.493], [5.797, 1.455, 18.518], [10.388, 10.003, 19.478], [3.021, 8.981, 16.083], [6.827, 9.224, 19.777], [8.605, 1.63, 23.919], [3.354, 6.551, 22.107], [6.856, 6.55, 22.107], [8.603, 9.318, 23.867], [8.605, 5.438, 22.394], [10.253, 7.983, 18.602], [10.355, 6.553, 22.104], [1.603, 1.628, 23.918], [1.335, 1.739, 17.525], [8.553, 10.255, 20.244], [4.838, 0.237, 15.44], [0.103, 3.521, 19.867], [3.355, 8.024, 23.494], [5.104, 1.628, 23.919], [1.689, 10.319, 20.282], [4.448, 6.668, 14.599], [10.354, 1.301, 22.107], [3.71, 0.332, 17.978], [6.6, 10.116, 17.911], [5.105, 6.878, 23.919], [6.689, 9.578, 15.854], [6.854, 9.274, 21.911], [10.354, 4.025, 21.913], [9.205, 5.991, 16.422], [8.818, 6.25, 18.399], [9.794, 3.943, 16.18], [6.856, 8.023, 23.494], [2.822, 8.082, 18.587], [6.95, 5.249, 18.178], [5.1, 4.069, 23.868], [8.601, 4.07, 23.869], [0.671, 8.58, 15.299], [6.855, 1.301, 22.107], [4.902, 2.927, 19.522], [8.607, 6.878, 23.919], [5.104, 0.188, 22.394], [5.227, 0.179, 20.219], [1.991, 2.733, 19.252], [3.354, 4.024, 21.909], [3.328, 4.148, 19.787], [6.785, 4.095, 19.786], [1.603, 0.188, 22.392], [5.645, 7.722, 16.447], [5.104, 5.438, 22.395], [5.104, 9.318, 23.868], [8.603, 0.189, 22.394], [6.854, 4.023, 21.911], [1.56, 3.81, 16.874], [3.512, 9.506, 19.726], [1.602, 9.319, 23.865], [2.484, 1.128, 15.809], [8.622, 5.112, 20.262], [3.354, 9.273, 21.91], [10.354, 2.774, 23.495], [1.344, 8.124, 17.217], [1.604, 5.439, 22.395], [1.603, 6.878, 23.919], [7.408, 2.334, 19.228], [2.901, 4.024, 14.338], [7.477, 7.628, 18.895], [10.353, 1.583, 19.124], [3.376, 5.051, 17.938], [0.107, 4.233, 14.414], [5.947, 8.502, 14.301], [1.617, 6.183, 16.812], [10.271, 1.948, 16.326], [2.185, 5.001, 17.176], [0.789, 10.197, 17.602], [4.918, 4.758, 13.617], [7.534, 0.886, 15.239], [5.144, 6.663, 18.319], [7.982, 3.476, 15.536], [2.581, 8.114, 13.949], [3.768, 1.781, 13.878], [5.91, 2.348, 16.788], [9.831, 10.496, 15.191], [5.346, 7.58, 15.087], [9.712, 7.086, 14.593]]}, "structure_after_r2SCAN": {"cell_angstrom": [10.5, 10.5, 29.0], "elements": "O O Si O O O O O O O Si O O O Si Si O O Si Si O O Si Si O O Si O Si Si O Si Si Si Si Si O Si Si O Si O Si O O O O O Si O O O O O O Si O O O O O O O Si O O Si O O O O O Hf O O Hf O O O O O Hf Hf Hf O Hf O O O O Hf O O O Hf O O Hf Hf O O O O O O O Hf O O O Hf Hf Hf O O O O O O O O Hf O O O Hf Hf Hf O Hf O Hf O O Hf O O O O Hf Hf Hf O O O O O O O O O O B O Gd O Gd O Gd Gd O Gd B Gd", "tags": "01011101001011010000100101111100011100000000010100001111011111011111100021121221221111222221221111221121121221112112212122112112122221121122122111111111111111111111", "positions_angstrom": [[8.918, 8.432, 8.259], [3.49, 0.085, 12.512], [9.775, 1.052, 7.025], [7.686, 9.931, 9.986], [9.884, 8.734, 10.729], [5.535, 0.358, 10.962], [4.837, 8.443, 7.857], [1.531, 6.36, 13.906], [6.283, 1.078, 8.473], [0.777, 1.049, 6.438], [7.769, 6.19, 11.61], [5.702, 6.305, 5.429], [0.712, 0.439, 10.965], [4.89, 6.626, 9.811], [7.134, 6.383, 6.301], [0.252, 9.608, 11.801], [3.78, 4.45, 5.174], [2.109, 9.531, 5.313], [1.842, 8.138, 6.155], [5.511, 2.351, 7.827], [8.482, 8.816, 15.558], [2.535, 3.349, 7.128], [4.111, 5.93, 5.824], [8.555, 3.393, 10.304], [6.579, 3.515, 7.605], [1.488, 8.705, 12.235], [0.34, 1.54, 9.883], [3.604, 5.864, 11.868], [3.552, 10.468, 16.362], [8.582, 8.588, 9.828], [4.159, 5.885, 7.448], [8.142, 3.76, 7.327], [2.794, 3.078, 8.697], [6.841, 2.347, 15.424], [2.926, 4.378, 11.352], [1.563, 4.754, 13.77], [8.94, 2.442, 6.726], [2.239, 0.499, 6.011], [9.228, 8.556, 6.669], [8.087, 7.658, 5.899], [5.133, 6.892, 8.292], [8.111, 5.044, 6.302], [3.501, 2.99, 5.863], [4.367, 2.756, 8.896], [4.866, 2.257, 6.353], [10.021, 2.758, 10.593], [2.849, 6.98, 5.506], [6.122, 6.155, 12.048], [3.508, 9.333, 8.187], [3.264, 0.193, 7.293], [6.653, 6.576, 7.843], [2.259, 8.384, 7.724], [7.797, 7.249, 10.372], [1.534, 4.331, 12.175], [4.008, 3.355, 12.004], [4.216, 9.94, 11.23], [0.204, 7.961, 6.211], [2.643, 4.339, 9.761], [7.497, 2.146, 10.462], [8.564, 6.632, 12.887], [4.523, 8.376, 11.758], [9.919, 10.102, 13.09], [8.663, 4.085, 8.838], [6.777, 0.754, 9.994], [3.504, 9.724, 9.764], [8.089, 4.627, 11.249], [4.803, 6.85, 11.362], [1.751, 1.999, 9.239], [5.774, 2.73, 14.216], [9.102, 10.183, 6.416], [2.8, 1.732, 5.081], [9.939, 0.973, 8.645], [10.376, 7.974, 23.435], [5.085, 8.18, 19.787], [9.871, 4.303, 18.206], [6.875, 2.726, 23.438], [1.527, 4.985, 20.248], [1.628, 4.019, 23.809], [3.375, 1.251, 22.048], [5.076, 5.292, 20.203], [10.374, 9.225, 21.852], [3.375, 2.725, 23.436], [5.811, 1.429, 18.472], [10.403, 9.982, 19.437], [3.06, 8.963, 16.099], [6.849, 9.196, 19.724], [8.626, 1.58, 23.862], [3.375, 6.502, 22.05], [6.876, 6.501, 22.049], [8.624, 9.269, 23.81], [8.626, 5.388, 22.337], [10.269, 7.98, 18.557], [10.376, 6.503, 22.046], [1.624, 1.578, 23.86], [1.312, 1.734, 17.496], [8.573, 10.214, 20.199], [4.852, 0.251, 15.453], [0.112, 3.512, 19.825], [3.376, 7.975, 23.437], [5.125, 1.579, 23.861], [1.702, 10.287, 20.237], [4.49, 6.621, 14.612], [10.375, 1.252, 22.049], [3.729, 0.319, 17.974], [6.607, 10.092, 17.867], [5.126, 6.829, 23.862], [6.703, 9.568, 15.81], [6.874, 9.224, 21.853], [10.374, 3.976, 21.855], [9.186, 5.971, 16.417], [8.826, 6.215, 18.373], [9.791, 3.946, 16.156], [6.877, 7.974, 23.436], [2.826, 8.08, 18.56], [6.981, 5.211, 18.159], [5.121, 4.019, 23.81], [8.622, 4.021, 23.812], [0.725, 8.582, 15.276], [6.876, 1.252, 22.05], [4.913, 2.904, 19.457], [8.628, 6.828, 23.862], [5.125, 0.138, 22.337], [5.252, 0.158, 20.178], [2.001, 2.731, 19.187], [3.375, 3.975, 21.852], [3.342, 4.114, 19.738], [6.787, 4.051, 19.745], [1.624, 0.139, 22.334], [5.759, 7.69, 16.396], [5.125, 5.389, 22.337], [5.124, 9.269, 23.81], [8.624, 0.14, 22.337], [6.875, 3.974, 21.854], [1.547, 3.796, 16.83], [3.532, 9.485, 19.695], [1.623, 9.269, 23.808], [2.469, 1.092, 15.806], [8.648, 5.057, 20.221], [3.375, 9.223, 21.852], [10.375, 2.725, 23.438], [1.364, 8.121, 17.189], [1.624, 5.389, 22.337], [1.624, 6.828, 23.862], [7.413, 2.296, 19.189], [2.926, 4.019, 14.336], [7.508, 7.599, 18.88], [10.375, 1.572, 19.094], [3.362, 5.031, 17.904], [0.126, 4.368, 14.425], [5.828, 8.569, 14.262], [1.584, 6.176, 16.801], [10.269, 1.967, 16.294], [2.163, 4.988, 17.146], [0.766, 10.19, 17.56], [4.981, 4.722, 13.608], [7.559, 0.87, 15.247], [5.148, 6.636, 18.259], [7.991, 3.478, 15.486], [2.694, 8.189, 13.88], [3.764, 1.757, 13.869], [5.928, 2.359, 16.764], [9.86, 10.47, 15.173], [5.36, 7.576, 15.063], [9.803, 7.016, 14.563]]}, "run_times": ["melt and quench of 2 cells with the learned potential PET-MAD, 64 runs (164 atoms): 2,567 to 9,556 s each on 4 vCPUs (AMD EPYC, Intel Xeon).", "r²SCAN relaxation in VASP, 128 runs (164 atoms): 756 to 5,720 s each on 16 vCPUs (AMD EPYC, Intel Xeon).", "HSE06 single point in VASP, 4 runs (164 atoms): 1,456 to 2,248 s each on 16 vCPUs (AMD EPYC, Intel Xeon)."]}